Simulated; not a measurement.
{"formula": "LiNpSe2", "space_group": "R-3m", "property": "band gap", "method": {"name": "HSE06, without phonons or spin–orbit coupling", "program": "dft", "known_error": "We have no test on such magnets, and in our tests on four magnetic dioxides of actinides HSE06 missed the measured gap by 0.3 eV on average."}, "notes": ["The least direct gap is taken within one spin.", "HSE06 with spin–orbit coupling isn't set up here for magnets.", "Spin–orbit coupling, which is left out, splits a partly filled f shell, and may change this gap markedly.", "Coordinates of k are in the reciprocal axes of the conventional cell.", "The remaining notes are on the crystal's structure and ground state.", "A partly filled 5f shell has several states in r²SCAN, and a calculation can end in one that is up to 0.1 eV per atom above the lowest, with another gap and another ranking of the magnetic orders.", "The ground state's moments on neptunium are the spins alone, without the orbital moments that spin–orbit coupling brings. The real moments on neptunium, and their order, may be quite different, or they may vanish.", "r²SCAN puts the filled 5f levels of neptunium too high and the empty ones too low, so the real gap may be much wider than r²SCAN's.", "The ground state's two gaps alone don't show whether spin–orbit coupling has inverted the bands.", "r²SCAN can choose the wrong magnetic order, or give one to a crystal that really has none."], "caution": "The crystal's structure or ground state is in some doubt; see the notes after the results.", "values": {"band_gap_eV": 1.08, "gap_type": "indirect", "valence_top_at": "Γ", "conduction_bottom_at": "zone-boundary point k = (0, 0.5, 1)", "least_direct_gap_eV": 1.53, "least_direct_gap_at": "zone-boundary point k = (0, 0.5, 1)", "band_gap_with_spin_orbit_eV": null}, "structure": {"cell": {"a": 4.186, "c": 19.561}, "sites": [["Li", "3a", 0, 0, 0], ["Np", "3b", 0, 0, 0.5], ["Se", "6c", 0, 0, 0.2524]], "relaxed_in": "r²SCAN", "starting_structure": "a calculated one from the Alexandria database"}, "ground_state": {"method": "r²SCAN", "program": "dft", "energy_above_hull_meV_per_atom": 12, "band_gap_eV": 0.46, "band_gap_with_spin_orbit_eV": 0.15, "magnetic_order": "ferromagnetic", "kind_of_order_is_decided_in_this_method": false}, "notes_on_the_results": {"notes": ["Both edges belong to the majority spin.", "The remaining notes are on the crystal's structure and ground state.", "The magnetic order is undecided, since the lowest states are too close to rank with confidence."]}, "run_times": {"this_property": ["HSE06 single point with band energies, with its SCF unconverged, 2 runs (4 atoms, 75 k-points, bands at 5 k-points, spin-polarised): 21 to 38 s each on 16 vCPUs (Intel Xeon).", "PBEsol+U single point, 2 runs (4 atoms, 30 k-points, spin-polarised): 9 to 21 s each on 4 vCPUs (Intel Xeon).", "PBEsol+U search for the lowest filling of the orbitals (4 atoms, 30 k-points, spin-polarised, light settings): 57 s on 4 vCPUs (Intel Xeon).", "HSE06 single point with band energies (4 atoms, 75 k-points, bands at 5 k-points, spin-polarised): 7.6 min on 16 vCPUs (Intel Xeon).", "Together these used 2.4 vCPU-hours."]}}